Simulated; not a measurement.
{"formula": "Sc2ZnP", "space_group": "Amm2", "property": "electric field gradients and quadrupole couplings", "method": {"name": "r²SCAN", "program": "dft", "known_error": "In our tests on 74 crystals, 83 quadrupole couplings of various elements lay typically 10% from the measured ones, and within 25% four times in five, though small ones can be far off."}, "notes": ["The gradients are for atoms at rest. Vzz is the tensor's principal value of largest size. A coupling is the size of eQVzz/h, for the isotope's tabulated quadrupole moment Q (Stone, IAEA, INDC(NDS)-0833, 2021). A site's number counts its element's sites in the structure's order."], "caution": "Some of these results are doubtful; see the notes after them.", "structure": {"cell": {"a": 3.714, "b": 3.861, "c": 9.993}, "sites": [["Sc", "2a", 0, 0, 0], ["Sc", "2b", 0.5, 0, 0.2859], ["Zn", "2a", 0, 0, 0.7226], ["P", "2b", 0.5, 0, 0.5593]], "relaxed_in": "r²SCAN", "starting_structure": "a calculated one from the Alexandria database"}, "values": {"sites": {"Sc1": {"Vzz_1e21_V_per_m2": -1.99, "asymmetry": 0.08, "Vzz_axis": "along c (towards a neighbouring Zn)", "isotope": "45Sc", "quadrupole_coupling_size_MHz": 10.6, "highest_NQR_line_MHz": 2.27}, "Sc2": {"Vzz_1e21_V_per_m2": -2.08, "asymmetry": 0.75, "Vzz_axis": "along a", "isotope": "45Sc", "quadrupole_coupling_size_MHz": 11.1, "highest_NQR_line_MHz": 2.23}, "Zn": {"Vzz_1e21_V_per_m2": 3.64, "asymmetry": 0.32, "isotope": "67Zn", "quadrupole_coupling_size_MHz": 10.7, "highest_NQR_line_MHz": 3.16}, "P": {"Vzz_1e21_V_per_m2": -2.07, "asymmetry": 0.65}}}, "ground_state": {"method": "r²SCAN", "program": "dft", "energy_above_hull_meV_per_atom": 97, "magnetic_order": "none"}, "notes_on_the_results": {"notes": ["At Zn and P, a coarser mesh of k-points may change the gradient by up to a quarter, or by 0.04 × 10²¹ V/m² where it is small."]}, "run_times": {"this_property": ["r²SCAN single point with electric field gradients, 2 runs (4 atoms): 9 s (5,400 k-points) and 27 s (14,080 k-points) on 16 vCPUs (AMD EPYC)."]}}